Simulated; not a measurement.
{"fragment": "CH3CO", "formula": "C2H3O", "face": "NiAl(100)", "about": "Part of a network of reactions for the thermal atomic layer deposition of NiAl on itself. The slab was cut from the crystal at rev-vdW-DF2's lattice (a = 2.881 Å), and is 8.6 Å thick, with its lowest 57% of atoms held and Al outermost. In rev-vdW-DF2 its surface energy is 26% above that of the lowest face that was tried, (110), at chemical potentials midway between those of the film's equilibria with its two neighbouring solids. In rev-vdW-DF2's tests of this slab with Cl, CO and an adatom, a finer k-mesh than the energies' moved an energy of adsorption by up to 0.02 eV (1.4%), a wider cell (where the site was the same) by 0.007 eV (0.4%), and more held layers by 0.03 eV (1.9%), where the percentages are of those energies' mean size.", "method": "Plane-wave PAW DFT. rev-vdW-DF2 made the structures and vibrations, from starts that learned potentials proposed, and r²SCAN+rVV10, optB88-vdW and RPBE are single points on those structures. optB88-vdW is close kin to rev-vdW-DF2, so their agreement shows little, and RPBE has no dispersion, so it binds large fragments too weakly. A star marks what is adsorbed. Each fragment is alone in its cell on a clean face, where a film that grows is crowded and rough. Energies are electronic, with no zero-point energy unless they say so. The slab is Al48Ni36, with its lowest 48 atoms held, in a cell of 1.00 nm² by 25 Å, with a dipole correction. Its k-mesh is 2×2 shifted for structures and 3×3 shifted for energies, which are extrapolated from a Gaussian smearing of 0.2 eV. Each energy had a search for lower electronic states. rev-vdW-DF2's also tested for a magnet, and the other methods have spin only where it found one. Free molecules and solids were relaxed in rev-vdW-DF2 too, in cells and meshes of their own, and each method has one cutoff for them and the slab. Atoms count as bonded within 1.22 times the sum of their covalent radii plus 0.1 Å, and hollows of different stacking aren't told apart. Wavenumbers are with the slab held still, so by the reduced mass the stretch of a bond to one of its atoms is too low, by up to about half where that atom is much the lighter.", "search": "The learned potential PET-MAD relaxed 112 starts, which were made by docking it at random sites. It then tried 64 changes to the lowest. Another learned potential relaxed 144 more starts. DFT relaxed 2 of the proposed structures.", "known_errors": ["Against 9 binding energies of H, O and small molecules on Ru, Rh and Ir, derived from measurements, the mean absolute error was 0.33 eV (29% of the mean size) in rev-vdW-DF2, 0.49 (43%) in r²SCAN+rVV10, 0.33 (29%) in optB88-vdW and 0.29 (25%) in RPBE. In rev-vdW-DF2, all of them were too strong. RPBE's error is mostly that of NH₃ and two alkanes, which it binds too weakly or not at all. In rev-vdW-DF2, 7 differences between them of over 0.2 eV (0.61 on average) were 25% off, and 100% had the right sign. So rev-vdW-DF2 missed our pass mark (0.2 eV and 25%, with differences under 50% off and 85% right in sign). Trends between faces are barely tested. No measured case had a halogen, a precursor or a large ligand, or was on Mo or a compound.", "A random 75 early fragments were searched again, about three times as hard and from another seed. In rev-vdW-DF2 that found a state over 0.1 eV lower (3% of a mean formation energy) in 6 of them, by at most 0.8 eV. The larger ones among them had had about 50 to 65 starts on PET-MAD, where later ones have 112."], "formation_energy_eV": {"reaction": "2 CH4(g) + H2O(g) → CH3CO* + 3.5 H2(g)", "rev-vdW-DF2": 0.31, "r²SCAN+rVV10": 0.5, "optB88-vdW": 0.11, "RPBE": 1.24, "range": "1.13 eV, 209% of their mean size (0.39 eV without RPBE)", "signs": "agree"}, "in_rev-vdW-DF2": {"bonded": "C to 2 Al; O to 2 Al", "bonds_to_the_slab_Å": {"C5–Al(s)": [2.06, 2.06], "O6–Al(s)": [1.9, 1.9]}, "own_bonds_Å": {"C1–H2": 1.1, "C1–H3": 1.1, "C1–H4": 1.1, "C1–C5": 1.51, "C5–O6": 1.55}, "bader_charge_e": -2.25, "bader_charges_e": {"C1": 0.04, "H2": -0.0, "H3": -0.01, "H4": -0.01, "C5": -0.88, "O6": -1.4}, "work_function_eV": {"clean": 4.22, "with_it": 4.13}, "largest_move_of_a_slab_atom_Å": 0.3, "wavenumbers_cm-1": "133 170 257 283 344 353 486 527 622 977 1013 1098 1345 1407 1437 2896 2943 2981", "poses_and_their_eV_above_it_on_the_structures_mesh": [["C to 2 Al; O to 2 Al", 0.0], ["C to 1 Al; O to 1 Al", 0.54]], "structure_Å": "C1 0.00 0.00 2.88; H2 0.90 -0.60 3.06; H3 -0.85 -0.51 3.38; H4 0.14 0.98 3.38; C5 -0.22 0.15 1.40; O6 -1.50 1.00 1.22; Al(s) 1.18 0.85 0.06; Al(s) -0.33 -1.42 0.06; Al(s) -2.69 0.18 0.00; Al(s) -1.20 2.41 0.00"}, "run_times": ["a search for a fragment's poses with the learned potential PET-MAD (90 atoms): 290 s on 16 vCPUs (AMD EPYC).", "relaxations with a learned potential, and not DFT (90 atoms): 16 s on one shared H100.", "rev-vdW-DF2 relaxation of a slab, 3 runs (84 to 90 atoms): 53 to 181 s each on 16 vCPUs (Intel Xeon).", "rev-vdW-DF2 single point on a slab, with a search for lower electronic states, 3 runs (84 to 90 atoms): 25 to 516 s each on 16 vCPUs (AMD EPYC, Intel Xeon).", "r²SCAN+rVV10 single point on a slab, with a search for lower electronic states, 2 runs (84 to 90 atoms): 214 to 280 s each on 16 vCPUs (Intel Xeon).", "optB88-vdW single point on a slab, with a search for lower electronic states, 2 runs (84 to 90 atoms): 37 to 133 s each on 16 vCPUs (AMD EPYC, Intel Xeon).", "RPBE single point on a slab, with a search for lower electronic states, 2 runs (84 to 90 atoms): 33 to 58 s each on 16 vCPUs (AMD EPYC, Intel Xeon).", "rev-vdW-DF2 force constants of an adsorbate by finite differences in the DFT code (90 atoms): 818 s on 16 vCPUs (Intel Xeon)."]}